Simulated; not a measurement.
{"formula": "Np2ClF6", "space_group": "Immm", "property": "magnetic ground state among collinear orders", "method": {"name": "r²SCAN+U (U = 1 eV on Np)", "program": "dft", "known_error": "Our tests don't give its error for the magnetic order of a compound of Np or Pu, and it can choose the wrong order, or give one to a crystal that really has none."}, "notes": ["The moments are spins alone, and a site's is that within a sphere whose radius is about 0.4 of its atom's shortest bond.", "The values with spin–orbit coupling rest on a further run, with no atom moved and the spins started along c. All the others leave it out. A small change in an actinide's spin doesn't show that the coupling matters little.", "The polarisation is averaged over about 0.1 eV.", "The moments on neptunium are the spins alone, without the orbital moment, which opposes the spin and is usually as large or larger. The real moments on neptunium, and their order, may be quite different, or they may vanish."], "caution": "Some of these results are doubtful; see the notes after them.", "structure": {"cell": {"a": 4.139, "b": 7.242, "c": 9.356}, "sites": [["Np", "4i", 0, 0, 0.2924], ["Cl", "2a", 0, 0, 0], ["F", "4h", 0, 0.1689, 0.5], ["F", "8l", 0, 0.3323, 0.2144]], "relaxed_in": "r²SCAN+U (U = 1 eV on Np)", "starting_structure": "a calculated one from the Alexandria database"}, "values": {"magnetic_order": "ferromagnetic", "kind_of_order_is_decided_in_this_method": false, "net_moment_μB_per_formula_unit": 7.0, "magnetisation_T": 0.58, "site_moments_μB": {"Np": 3.03}, "spin_polarisation_at_fermi_level_percent": 100, "whole_band_gap_of_the_insulating_spin_eV": 4.64, "with_spin_orbit": {"sizes_of_spin_moments_μB": {"Np": 2.9}, "net_spin_moment_μB_per_formula_unit": 6.74}, "without_it_on_the_same_k_points": {"sizes_of_spin_moments_μB": {"Np": 3.03}, "net_spin_moment_μB_per_formula_unit": 7.0}, "list_of_orders": [{"order": "parallel spins", "energy_meV_per_magnetic_atom": 0}, {"order": "spins opposed in none of the Np–Np pairs at 3.89 Å, none at 4.14 Å, half at 4.25 Å, none at 5.47 Å and half at 6.15 Å", "energy_meV_per_magnetic_atom": 2.1}, {"order": "spins opposed in none of the Np–Np pairs at 3.89 Å, all at 4.14 Å, half at 4.25 Å, none at 5.47 Å and half at 6.15 Å", "energy_meV_per_magnetic_atom": 3.1}, {"order": "spins opposed in all of the Np–Np pairs at 3.89 Å, none at 4.14 Å, half at 4.25 Å, none at 5.47 Å and all at 6.15 Å", "energy_meV_per_magnetic_atom": 3.9}, {"order": "spins opposed in none of the Np–Np pairs at 3.89 Å, none at 4.14 Å, half at 4.25 Å, all at 5.47 Å and none at 6.15 Å", "energy_meV_per_magnetic_atom": 7.2}]}, "ground_state": {"method": "r²SCAN+U", "program": "dft", "energy_above_hull_meV_per_atom": 48}, "notes_on_the_results": {"notes": ["By their coarse meshes of k-points, the list's energies can be several meV off.", "The magnetic order is undecided, since the lowest states are too close to rank with confidence. One of them has opposed spins and no net moment, and the values are for another. The pairs that Cl bridges at over 140° are Np–Cl–Np at 5.47 Å (180°).", "This is the lowest state found from 13 collinear starts. The list's distances and energies, per Np, are from rougher runs with fewer k-points, on the structure relaxed from parallel spins. An order that turns over less often, as with two layers up and two down, or unevenly, as with one spin in four, lies closer to parallel spins, at +2.1 meV per Np in the rougher runs, but isn't counted as the best other state. The list leaves out further states, from +4.3 up.", "An order of the f orbitals strains the crystal by up to 2.1% and shifts atoms by up to 0.04 Å, which is averaged out in the structure that is given. Before that averaging, Np has 8 F at 2.25 to 2.52 Å.", "The electrons with a U may settle in several states, and this is the lowest that a search found in this cell. The orbitals with a U have less symmetry than the starting structure, and the atoms were free to follow. An order of f orbitals can distort a crystal far more here than it really does. A run that starts from free atoms' orbitals, with high parallel spins, ends instead in an insulator. That lies 8 meV per atom above the lowest state that a search of the orbitals finds, with both on a starting guess that a learned potential had relaxed and DFT hadn't.", "It is a half-metal, with its gap in the minority spin.", "The crystal comes out as a metal with its U, which suits insulators: a U favours moments, and an order of charges or orbitals that would open a gap can be missed."]}}